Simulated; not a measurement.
{"fragment": "CH3", "formula": "CH3", "covered_by": "acac*, 4 in the cell, or 2.3 a nm²", "abbreviations": {"acac": "acetylacetonate, C5H7O2"}, "face": "Mo(110)", "about": "Part of a network of reactions for the thermal atomic layer deposition of Mo on itself. The slab was cut from the crystal at rev-vdW-DF2's lattice (a = 3.149 Å), and is 6.7 Å thick, with its lowest 50% of atoms held. In rev-vdW-DF2's tests of this slab with Cl, CO and an adatom, a finer k-mesh than the energies' moved an energy of adsorption by up to 0.03 eV (1.5%), a wider cell (where the site was the same) by 0.02 eV (0.8%), and more held layers by 0.02 eV (0.9%), where the percentages are of those energies' mean size. ", "method": "Plane-wave PAW DFT in our DFT code. rev-vdW-DF2 made the structures and vibrations, from starts that learned potentials proposed, and r²SCAN+rVV10, optB88-vdW and RPBE are single points on those structures. optB88-vdW is close kin to rev-vdW-DF2, so their agreement shows little. RPBE has no dispersion, so it binds large fragments too weakly, to the slab and to each other. A star marks what is adsorbed. Energies are electronic, with no zero-point energy unless they say so. PET-MAD ran with D3 dispersion. The slab is Mo100, with its lowest 50 atoms held, in a cell of 1.75 nm² by 25 Å, with a dipole correction. Its k-mesh is 2×2 shifted for structures and 3×3 for energies, which are extrapolated from a Gaussian smearing of 0.2 eV. Each energy had a search for lower electronic states. rev-vdW-DF2's also tested for a magnet, and the other methods have spin only where it found one. In a bond or a structure the slab's atoms are marked (s) and the layer's (l), and z is from the slab's highest atom under the layer alone. Atoms count as bonded within 1.22 times the sum of their covalent radii plus 0.1 Å, and hollows of different stacking aren't told apart. Wavenumbers are with the slab held still, so by the reduced mass the stretch of a bond to one of its atoms is too low, by up to about half where that atom is much the lighter. The layer is held still too, so the stretch of a heavy atom's bond to one of its light atoms can be several times too low. The layer's copies are spectators, and whatever the equation names is added to them. Every structure has that same count, which stay whole on the slab but are arranged anew, and its energy is taken against the layer alone, as its own search arranged it, which needn't be the lowest way. What is added can squeeze the spectators into the rest of a small cell, which can cost more than on a wide face at this coverage. Only a metal atom that is added, bare or in a complex, may bond to spectators, and not if one of its ligands is their like. Any other bond to one counts as another species, and so as another step. Whether such a layer would form, or last at a process's temperature, isn't tested here.", "the_layer_alone_in_rev-vdW-DF2": {"copies_by_their_bonds": {"C to 1 Mo (×2); C to 2 Mo; O to 2 Mo (×2)": 3, "C to 2 Mo (×3); O to 2 Mo; O to 3 Mo": 1}}, "known_errors": ["Against 9 binding energies of H, O and small molecules on Ru, Rh and Ir, derived from measurements, the mean absolute error was 0.33 eV (29% of the mean size) in rev-vdW-DF2, 0.49 (43%) in r²SCAN+rVV10, 0.33 (29%) in optB88-vdW and 0.29 (25%) in RPBE. In rev-vdW-DF2, all of them were too strong. RPBE's error is mostly that of NH₃ and two alkanes, which it binds too weakly or not at all. In rev-vdW-DF2, 7 differences between them of over 0.2 eV (0.61 on average) were 25% off, and 100% had the right sign. So rev-vdW-DF2 missed our pass mark (0.2 eV and 25%, with differences under 50% off and 85% right in sign). Trends between faces are barely tested. No measured case had a halogen, a precursor or a large ligand, or was on Mo or a compound.", "That check is of clean faces. Among spectators only two values were checked, water's binding among O on Ru and CO's barrier to burning among O on Rh (with 0.44 of a layer, against the measured 0.5), and the mean absolute error was 0.18 eV (20% of the mean size) in rev-vdW-DF2, 0.33 (37%) in r²SCAN+rVV10, 0.18 (21%) in optB88-vdW and 0.27 (30%) in RPBE. These are too few for a pass.", "A lower arrangement may exist. A fragment that is no step's reactant has seldom had such a start.", "Of 161 random states and tops on covered faces, a search twice as long from another seed found one lower by over 0.1 eV for 29 (18%), by 1.12 eV at most, and only a higher one for 25. It found one for 1 of the 2 that had none.", "In 14 random cases with no spin in the narrower cells, VASP's r²SCAN+rVV10 gave the saddles' heights over their two ends within 0.008 eV of this program's on average (1.0% of their mean size), and 0.04 eV at worst."], "search": "The learned potential PET-MAD relaxed 69 starts, and then 32 changes to the lowest. Some were set aside, as a spectator broke up (10 starts). Another learned potential relaxed the lowest again. DFT relaxed 3 of the proposed structures.", "reaction": "CH3(g) → CH3*", "its_energy_eV": {"covered": {"rev-vdW-DF2": -2.62, "r²SCAN+rVV10": -2.63, "optB88-vdW": -2.49, "RPBE": -1.79, "range": "0.84 eV, 35% of their mean size (0.14 eV without RPBE)", "signs": "agree"}, "clean": {"rev-vdW-DF2": -2.68, "r²SCAN+rVV10": -2.65, "optB88-vdW": -2.58, "RPBE": -2.04}}, "rise_from_the_clean_face_eV": {"rev-vdW-DF2": 0.07, "r²SCAN+rVV10": 0.02, "optB88-vdW": 0.08, "RPBE": 0.26, "range": "0.24 eV, 223% of their mean size (0.06 eV without RPBE)", "signs": "too near zero to tell"}, "in_rev-vdW-DF2": {"bonded": "C to 3 Mo", "bonded_on_the_clean_face": "C to 3 Mo", "bonds_to_the_slab_Å": {"C1–Mo(s)": [2.27, 2.44, 2.45]}, "own_bonds_Å": {"C1–H2": 1.13, "C1–H3": 1.12, "C1–H4": 1.12}, "bader_charge_e": -0.53, "bader_charges_e": {"C1": -0.52, "H2": -0.02, "H3": -0.02, "H4": 0.02}, "work_function_eV": {"the_layer_alone": 3.74, "with_it": 3.61}, "wavenumbers_cm-1": "224 256 386 429 462 583 1204 1254 1307 2661 2715 2803", "to_the_nearest_spectators_Å": ["H3–H(l) 2.07", "H3–H(l) 2.74", "H4–H(l) 2.86"], "structure_Å": "C1 0.00 0.00 1.64; H2 0.01 1.05 2.04; H3 -0.97 -0.44 2.00; H4 0.80 -0.54 2.20; Mo(s) -1.51 -0.78 -0.12; Mo(s) 1.19 -0.83 -0.11; Mo(s) 0.15 1.77 -0.05; H(l) -2.57 -0.08 3.25; H(l) -2.46 -2.63 2.70; H(l) 2.99 -2.24 2.89"}, "notes": ["Some of the clean face's values are from a cell of another width."], "run_times": ["a search for a fragment's layers with the learned potential PET-MAD (212 atoms): 4,289 s on 16 vCPUs (AMD EPYC).", "anneals by molecular dynamics, and relaxations with a learned potential, and not DFT (156 atoms): 136 s on one shared H100.", "relaxations with a learned potential, and not DFT, 2 runs (156 to 160 atoms): 1 to 3 s each on one shared H100.", "rev-vdW-DF2 relaxation of a slab in our DFT code, 7 runs (156 to 160 atoms): 422 to 811 s each on 16 vCPUs (AMD EPYC, Intel Xeon).", "a run of our DFT code that needed more memory, 3 runs (156 to 160 atoms): 304 to 738 s each on 16 vCPUs (AMD EPYC, Intel Xeon).", "rev-vdW-DF2 single point on a slab in our DFT code, with a search for lower electronic states, 3 runs (156 to 160 atoms): 367 to 485 s each on 32 vCPUs (AMD EPYC, Intel Xeon).", "a search for a fragment's poses with the learned potential PET-MAD (104 atoms): 92 s on 16 vCPUs (AMD EPYC).", "a search for a fragment's poses among spectators with the learned potential PET-MAD (160 atoms): 714 s on 16 vCPUs (Intel Xeon).", "r²SCAN+rVV10 single point on a slab in our DFT code, with a search for lower electronic states, 2 runs (156 to 160 atoms): 420 to 427 s each on 16 vCPUs (AMD EPYC).", "optB88-vdW single point on a slab in our DFT code, with a search for lower electronic states, 2 runs (156 to 160 atoms): 148 to 179 s each on 16 vCPUs (AMD EPYC).", "RPBE single point on a slab in our DFT code, with a search for lower electronic states, 2 runs (156 to 160 atoms): 112 to 149 s each on 16 vCPUs (AMD EPYC).", "rev-vdW-DF2 single point on a slab in our DFT code, with a search for lower electronic states (156 atoms): 78 s on 16 vCPUs (AMD EPYC).", "rev-vdW-DF2 force constants of an adsorbate by finite differences in our DFT code (160 atoms): 2,202 s on 16 vCPUs (Intel Xeon)."]}